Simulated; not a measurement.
{"formula": "BaAlGe", "space_group": "P-6m2", "property": "vacancy", "of": {"defect": "Ge vacancy", "ends_as": "Al on Ge's site beside a vacancy of Al", "charge": 0}, "method": {"name": "r²SCAN supercell, relaxed in a fixed cell", "program": "dft", "known_error": "In 25 pure metals the vacancy's energy was 0.3 eV from the measured one on average and up to 1.1 eV off; no alloy or metallic compound was checked, and of magnetic compounds only two oxides, whose O vacancies were 0.3 and 0.9 eV too high."}, "notes": ["It is in a supercell of 54 atoms that repeats every 10.4 Å.", "Its cell was run without spin, so no moment was looked for.", "In the compound the chemical potential of Ge is at most its element's, and wherever it is lower, the vacancy costs less by as much."], "structure": {"cell": {"a": 4.352, "c": 5.206}, "sites": [["Ba", "1a", 0, 0, 0], ["Al", "1d", "1/3", "2/3", 0.5], ["Ge", "1f", "2/3", "1/3", 0.5]], "relaxed_in": "r²SCAN", "starting_structure": "a calculated one from the Materials Project"}, "values": {"formation_energy_with_its_atom_put_in_its_element_eV": 2.19, "the_same_with_no_atom_moved_eV": 2.73, "element_as": "Ge (space group Fd-3m)", "change_of_net_moment_muB": null}, "ground_state": {"method": "r²SCAN", "program": "dft", "energy_above_hull_meV_per_atom": 0, "magnetic_order": "none"}, "notes_on_the_results": {"notes": ["Relaxing moves the nearest atoms: 3 Al by between 2.46 Å inwards and 0.01 Å outwards. One Al atom moves into the empty site and leaves its own, so the defect is an antisite beside a vacancy of Al. The distances that shorten by 0.4 Å or more, to under 3.6 Å, are 2 Al–Al from 4.35 to 2.54 Å.", "A learned potential (PET-OMat) gave DFT its first guess. It also pushed the atoms around this vacancy to look for other minima, and the lowest that it reached in that way led DFT to the form that counts. Such a search can miss a still lower one. Also relaxed: the same site from its first guess, 0.50 eV higher (its largest move is Al's 0.08 Å). That comparison is only on the relaxation's coarser k-points."]}, "run_times": {"this_property": ["The learned potential PET-OMat, relaxations of a supercell with a vacancy (53 atoms, 1 defect position): 29 s on 16 vCPUs (Intel Xeon).", "r²SCAN relaxation in a fixed cell, 3 runs (12 k-points): from 23 s (53 atoms, 4 steps) to 47 s (54 atoms, 4 steps) on 16 vCPUs (AMD EPYC), summing to 1.8 min.", "r²SCAN single point, 3 runs: from 5 s (3 atoms, 6×6×6 k-mesh) to 38 s (53 atoms, 12 k-points) on 4 vCPUs (AMD EPYC), summing to 55 s.", "r²SCAN single point (53 atoms, 150 k-points): 2.7 min on 16 vCPUs (AMD EPYC).", "Together these used 83 vCPU-minutes.", "Its runs, timed or not, include those on the perfect crystal, but not any shared ones behind its element's energy."]}}